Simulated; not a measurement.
{"formula": "Ca2Nb2O7", "space_group": "P-1", "property": "spin–orbit splittings at the band edges", "method": {"name": "r²SCAN with spin–orbit coupling", "program": "dft", "known_error": "In our tests on 11 semiconductors with no atom heavier than tellurium, r²SCAN's split-off energies were typically 5% under the measured ones (in Carrier and Wei, arXiv:cond-mat/0403409), while its gaps are usually too narrow, and its spin splittings have had only one test against measurement (Sakano et al., arXiv:1205.3005)."}, "notes": ["The bands, and so the gap, were made self-consistent with spin–orbit coupling, with no atom moved.", "The crystal has an inversion, which with time reversal keeps every level twofold, so no band's spins are split.", "Coordinates of k are in the reciprocal axes of the conventional cell.", "The remaining notes are on the crystal's structure and ground state.", "In a wide-gap oxide of Ti, V, Nb, Ta, Mo or W, the gap in r²SCAN is typically 0 to 15% below the measured edge of absorption, by our tests."], "structure": {"cell": {"a": 6.922, "b": 7.282, "c": 7.302, "alpha": 82.17, "beta": 80, "gamma": 64.12}, "sites": [["Ca", "2i", 0.2417, 0.3467, 0.3411], ["Ca", "2i", 0.252, 0.743, 0.9678], ["Nb", "2i", 0.2342, 0.8429, 0.453], ["Nb", "2i", 0.2898, 0.2426, 0.839], ["O", "2i", 0.0494, 0.14, 0.4248], ["O", "2i", 0.1325, 0.1065, 0.9638], ["O", "2i", 0.1338, 0.4245, 0.6647], ["O", "2i", 0.2769, 0.6627, 0.2838], ["O", "2i", 0.3421, 0.3789, 0.0114], ["O", "2i", 0.3853, 0.7445, 0.6529], ["O", "2i", 0.4521, 0.9438, 0.2898]], "relaxed_in": "r²SCAN", "starting_structure": "a guess, made by putting other elements into another crystal's structure, and relaxing or resizing it with learned potentials"}, "values": {"r²SCAN_gap_without_the_coupling_eV": 4.61, "r²SCAN_gap_with_the_coupling_eV": 4.6, "valence_top_at": "near k = (0, 0.25, −0.29)", "conduction_bottom_at": "near k = (0.04, −0.17, 0)", "valence_spin_splitting_meV": 0, "valence_spin_splitting_coefficient_α_eV_Å": 0, "conduction_spin_splitting_meV": 0, "conduction_spin_splitting_coefficient_α_eV_Å": 0}, "measured": ["Measured on Ca2Nb2O7 (phase not stated): band gap 4.3 eV (powder)."], "ground_state": {"method": "r²SCAN", "program": "dft", "energy_above_hull_meV_per_atom": 62, "magnetic_order": "none"}, "notes_on_the_results": {"notes": ["Without the coupling, neither edge is a threefold level that lies clear of the other bands, so no split-off energy is given.", "The remaining notes are on the crystal's structure and ground state.", "The crystal lies 62 meV per atom above another structure of this formula, in space group Pna2_1."]}, "run_times": {"this_property": ["r²SCAN+SOC single point with band energies (22 atoms, 36 k-points, with a search for the band edges over many further k-points): 31 s on 16 vCPUs (AMD EPYC)."]}}